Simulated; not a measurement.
{"material": "amorphous SiO₂/largely crystalline HfO₂ with an oxide layer of 50% Ba and 50% Ga", "family": "dipole layers between amorphous silica and largely crystalline hafnia", "design": {"dopant": "Ga", "codopant": "Ba", "share": 50}, "added_cations_1e14_per_cm2": {"Ba": 3.63, "Ga": 3.63}, "method": "Learned potentials made this structure. NEP89 quenched the two films, and PET-MAD relaxed them, and then, with every mass set to 25 u, melted the middle of the stack at 5000 K, held it at 3200 K for 4.5 ps, cooled it to 1400 K in 9 ps and then to 100 K, and relaxed it. r²SCAN at 500 eV (PAW, Γ point, dipole correction) then relaxed it for up to 12 steps, towards 0.12 eV/Å. Atoms tagged 0 stayed where the potentials put them, and those tagged 2 moved as one body. The undoped stacks' and crystalline oxides' values were calculated beforehand in the DFT code, with the same PAW files. A threshold shift is the vacuum step of a blank, which is the same stack with a layer of HfO₂, less this stack's.", "check_against_measurements": "This method missed its check: for six elements, differences between mean shifts were 0.32 V off, where 0.25 was allowed and predicting no change gives 0.44. That supports a large change's direction, and not its size. The other quantities are unchecked. No measured shift was compared for Ba. No measured shift was compared for Ga.", "limits": "There is no silicon channel, gate metal or fixed charge, and the layer was put at the interface by hand. The potentials have no explicit long-range electrostatics. PET-MAD's energies favour large dipoles more than r²SCAN's do, so it probably exaggerates differences between layers. The slab's free faces can set its gap. The melt's height is fixed by an assumed volume for each oxide, which the added thickness mostly repeats.", "note": "This is one small glass. Its step scatters from glass to glass by 0.6 to 1.2 V, depending on the layer, so only the mean of many is a prediction. A state's shares are as the DFT code divides it among the atoms, and another division would give other shares.", "zero_of_the_shifts": "The blank only adds HfO₂ to HfO₂, which should shift nothing, yet its vacuum step lies 0.26 ± 0.05 V from that of the stack with no layer, for an unknown cause. So the zero of these shifts is unsure by about that much, and those from the blank were mostly more negative than the measured ones.", "threshold_shift_of_all_cells_V": {"mean": -0.695, "standard_error": 0.082, "cells": 128, "mean_from_the_stack_with_no_layer": -0.43}, "r2SCAN": {"vacuum_step_hafnia_less_silica_eV": 0.275, "slab_gap_eV": 3.49, "highest_filled_state_shares": {"O": 0.94, "Si": 0.0, "Hf": 0.01, "Ga": 0.03, "Ba": 0.02}, "lowest_empty_state_shares": {"O": 0.5, "Si": 0.08, "Hf": 0.23, "Ga": 0.03, "Ba": 0.16}, "threshold_shift_V": -1.883, "largest_force_left_eV_per_angstrom": 0.053, "dopants": {"Ba": {"effective_coordination_number": 5.62, "oxygen_bond_angstrom": 2.745, "share_of_its_oxygens_on_Si": 0.3, "share_of_its_oxygens_on_Hf": 0.7}, "Ga": {"effective_coordination_number": 3.93, "oxygen_bond_angstrom": 1.837, "share_of_its_oxygens_on_Si": 0.38, "share_of_its_oxygens_on_Hf": 0.54}}, "Si_O_Si_bridges": 43, "oxygens_on_one_Si": 10, "O_O_bonds": 0}, "structure_from_the_learned_potentials": {"cell_angstrom": [10.5, 10.5, 29.0], "elements": "O O O Si O Si O Si O O O Si Si O Si O Si O O Si O O O Si Si O O O Si Si O Si O Si O Si O Si O Si O O Si O Si O O O O Si O O O O O O O O O O Si O Si O Si O O O O O Si O Hf Hf O Hf O O O O O O Hf O Hf Hf O Hf O Hf O O O O O Hf Hf Hf O O Hf O Hf O O O O Hf Hf O O O Hf O O O Hf O O Hf O O O Hf O O O O O O Hf O Hf O O O Hf O O Hf O O Hf O Ga O O O O Ga Ba Ba O Ga O Ba O O Ga O Ba O", "tags": "111010011010001111101001000000111001010101100100101101010011110010001110222112122122121111221112111212121121212122121122212221212111212212121221111111111111111111", "positions_angstrom": [[2.925, 5.672, 10.042], [3.232, 1.211, 11.942], [4.598, 0.337, 9.877], [3.048, 6.274, 8.5], [5.979, 6.156, 9.997], [3.704, 4.766, 6.035], [3.866, 1.414, 7.545], [2.504, 1.195, 13.434], [1.154, 0.37, 13.273], [5.513, 8.206, 5.42], [6.531, 4.912, 12.186], [8.765, 9.824, 6.353], [5.03, 0.634, 8.362], [2.208, 0.648, 5.596], [3.531, 10.396, 11.014], [6.582, 10.013, 12.225], [5.667, 7.385, 9.03], [8.386, 8.308, 11.212], [8.537, 1.636, 9.86], [8.962, 6.721, 6.544], [4.542, 3.383, 14.608], [8.94, 5.704, 7.824], [10.147, 10.12, 5.508], [3.228, 3.997, 13.933], [7.987, 1.631, 8.34], [7.657, 6.452, 5.574], [0.04, 3.918, 8.981], [5.44, 9.821, 7.471], [5.764, 9.775, 5.864], [8.961, 4.293, 8.62], [3.974, 9.25, 12.099], [6.824, 8.57, 11.462], [0.826, 1.342, 9.113], [3.611, 1.467, 5.945], [2.461, 5.691, 5.432], [6.642, 6.065, 13.347], [8.666, 0.412, 7.543], [9.218, 1.757, 11.307], [1.766, 6.825, 7.679], [1.028, 10.233, 9.159], [6.324, 6.992, 7.618], [7.864, 4.356, 9.88], [3.501, 4.215, 10.67], [6.371, 1.542, 8.412], [6.106, 6.777, 6.012], [9.367, 0.187, 11.786], [8.414, 3.063, 7.69], [5.112, 5.533, 5.609], [2.268, 9.86, 10.136], [1.471, 6.856, 6.07], [6.16, 8.614, 9.972], [10.332, 9.355, 9.81], [4.819, 0.511, 5.268], [3.384, 4.411, 12.275], [8.879, 8.308, 6.949], [5.054, 3.843, 10.291], [3.632, 4.993, 7.656], [3.628, 3.132, 5.622], [0.159, 8.498, 12.442], [0.097, 2.6, 11.243], [9.752, 9.159, 11.302], [6.243, 7.505, 12.563], [1.202, 9.896, 6.015], [1.726, 8.403, 5.535], [6.422, 4.74, 10.586], [1.096, 9.805, 7.619], [4.09, 7.516, 8.698], [7.354, 10.024, 5.536], [8.29, 2.31, 12.5], [2.425, 3.179, 10.044], [0.88, 2.792, 9.823], [10.402, 6.494, 5.802], [4.102, 9.46, 23.298], [9.358, 9.455, 23.31], [5.248, 0.707, 23.732], [8.506, 8.943, 19.577], [8.316, 3.207, 18.495], [0.322, 2.455, 21.913], [5.992, 9.051, 15.348], [5.574, 5.959, 21.913], [5.244, 4.21, 23.727], [6.469, 4.366, 20.074], [4.098, 5.957, 23.297], [8.104, 2.456, 21.727], [5.106, 9.904, 13.815], [1.44, 0.707, 22.195], [9.572, 4.624, 19.906], [7.797, 9.555, 16.185], [1.399, 4.08, 20.054], [0.273, 7.604, 16.854], [0.325, 9.457, 21.914], [8.1, 5.959, 21.726], [6.598, 0.677, 20.103], [9.306, 7.06, 19.268], [7.167, 3.566, 15.59], [1.434, 7.706, 22.191], [2.455, 9.473, 19.537], [10.142, 2.687, 19.71], [1.211, 0.618, 19.908], [2.808, 0.712, 23.67], [0.143, 0.338, 17.81], [0.002, 7.702, 23.725], [0.633, 5.974, 19.64], [5.244, 7.708, 23.728], [1.49, 9.284, 17.79], [3.977, 0.307, 19.459], [8.062, 0.708, 23.688], [5.447, 9.486, 19.567], [4.099, 2.457, 23.3], [6.15, 1.08, 14.191], [2.847, 5.954, 21.708], [9.051, 8.102, 15.538], [1.436, 4.205, 22.192], [2.853, 9.468, 21.71], [5.694, 1.757, 17.238], [5.58, 9.46, 21.918], [7.851, 5.235, 19.102], [3.519, 0.38, 14.431], [2.805, 4.208, 23.666], [9.356, 2.453, 23.309], [0.319, 5.954, 21.909], [7.359, 5.971, 17.122], [8.059, 7.708, 23.683], [6.69, 4.208, 22.209], [0.001, 4.204, 23.727], [8.61, 10.232, 14.342], [2.852, 2.455, 21.709], [10.044, 5.746, 16.328], [2.805, 7.709, 23.66], [6.965, 9.584, 18.146], [7.33, 1.485, 18.356], [1.463, 6.38, 17.907], [9.354, 5.953, 23.308], [8.408, 0.889, 16.761], [8.058, 4.206, 23.683], [8.108, 9.465, 21.727], [0.094, 9.602, 14.331], [0.006, 0.704, 23.73], [6.835, 7.928, 20.093], [6.694, 0.708, 22.212], [9.16, 0.656, 19.341], [5.578, 2.458, 21.919], [6.689, 7.708, 22.21], [0.406, 2.362, 17.941], [5.777, 2.356, 15.494], [1.366, 7.785, 20.173], [8.154, 5.997, 13.892], [9.441, 9.087, 17.722], [2.609, 5.328, 14.537], [6.044, 4.912, 16.161], [4.013, 3.121, 19.282], [9.83, 3.108, 15.596], [4.032, 8.257, 18.977], [7.676, 0.754, 13.188], [5.65, 6.008, 14.627], [2.329, 7.032, 12.673], [0.345, 0.367, 15.845], [1.231, 8.137, 15.183], [8.48, 6.299, 15.634], [2.157, 2.718, 13.897], [3.725, 6.94, 16.654], [4.72, 4.804, 17.348]]}, "structure_after_r2SCAN": {"cell_angstrom": [10.5, 10.5, 29.0], "elements": "O O O Si O Si O Si O O O Si Si O Si O Si O O Si O O O Si Si O O O Si Si O Si O Si O Si O Si O Si O O Si O Si O O O O Si O O O O O O O O O O Si O Si O Si O O O O O Si O Hf Hf O Hf O O O O O O Hf O Hf Hf O Hf O Hf O O O O O Hf Hf Hf O O Hf O Hf O O O O Hf Hf O O O Hf O O O Hf O O Hf O O O Hf O O O O O O Hf O Hf O O O Hf O O Hf O O Hf O Ga O O O O Ga Ba Ba O Ga O Ba O O Ga O Ba O", "tags": "111010011010001111101001000000111001010101100100101101010011110010001110222112122122121111221112111212121121212122121122212221212111212212121221111111111111111111", "positions_angstrom": [[2.903, 5.66, 10.019], [3.33, 1.234, 11.932], [4.597, 0.328, 9.862], [3.048, 6.274, 8.5], [5.97, 6.155, 9.973], [3.704, 4.766, 6.035], [3.866, 1.414, 7.545], [2.496, 1.181, 13.376], [1.219, 0.288, 13.06], [5.513, 8.206, 5.42], [6.493, 4.895, 12.142], [8.765, 9.824, 6.353], [5.03, 0.634, 8.362], [2.208, 0.648, 5.596], [3.53, 10.404, 11.003], [6.552, 10.048, 12.151], [5.664, 7.388, 9.023], [8.351, 8.329, 11.117], [8.538, 1.651, 9.848], [8.962, 6.721, 6.544], [4.448, 3.371, 14.509], [8.94, 5.704, 7.824], [10.147, 10.12, 5.508], [3.132, 3.976, 13.861], [7.987, 1.631, 8.34], [7.657, 6.452, 5.574], [0.04, 3.918, 8.981], [5.44, 9.821, 7.471], [5.764, 9.775, 5.864], [8.961, 4.293, 8.62], [3.956, 9.235, 12.058], [6.799, 8.607, 11.406], [0.788, 1.347, 9.068], [3.611, 1.467, 5.945], [2.461, 5.691, 5.432], [6.611, 6.091, 13.253], [8.666, 0.412, 7.543], [9.244, 1.75, 11.285], [1.766, 6.825, 7.679], [1.015, 10.245, 9.149], [6.324, 6.992, 7.618], [7.856, 4.364, 9.862], [3.486, 4.201, 10.63], [6.371, 1.542, 8.412], [6.106, 6.777, 6.012], [9.401, 0.181, 11.714], [8.414, 3.063, 7.69], [5.112, 5.533, 5.609], [2.251, 9.911, 10.129], [1.471, 6.856, 6.07], [6.143, 8.641, 9.914], [10.322, 9.328, 9.738], [4.819, 0.511, 5.268], [3.333, 4.392, 12.218], [8.879, 8.308, 6.949], [5.036, 3.839, 10.236], [3.632, 4.993, 7.656], [3.628, 3.132, 5.622], [0.114, 8.457, 12.354], [0.12, 2.596, 11.222], [9.728, 9.147, 11.225], [6.221, 7.51, 12.454], [1.202, 9.896, 6.015], [1.726, 8.403, 5.535], [6.4, 4.73, 10.549], [1.096, 9.805, 7.619], [4.09, 7.516, 8.698], [7.354, 10.024, 5.536], [8.313, 2.33, 12.454], [2.433, 3.154, 9.982], [0.884, 2.782, 9.798], [10.402, 6.494, 5.802], [4.094, 9.607, 23.071], [9.351, 9.602, 23.083], [5.241, 0.854, 23.505], [8.509, 9.084, 19.381], [8.333, 3.358, 18.277], [0.315, 2.602, 21.687], [5.969, 9.082, 15.253], [5.566, 6.106, 21.686], [5.237, 4.357, 23.5], [6.472, 4.502, 19.854], [4.09, 6.104, 23.071], [8.097, 2.603, 21.5], [5.064, 9.944, 13.764], [1.432, 0.854, 21.969], [9.584, 4.757, 19.725], [7.795, 9.656, 16.045], [1.406, 4.2, 19.823], [0.236, 7.7, 16.729], [0.318, 9.604, 21.688], [8.092, 6.106, 21.5], [6.576, 0.835, 19.89], [9.342, 7.205, 19.002], [7.108, 3.661, 15.431], [1.427, 7.853, 21.965], [2.447, 9.612, 19.317], [10.171, 2.831, 19.5], [1.203, 0.77, 19.668], [2.801, 0.859, 23.444], [0.147, 0.473, 17.59], [-0.006, 7.849, 23.498], [0.646, 6.096, 19.448], [5.236, 7.855, 23.502], [1.475, 9.406, 17.577], [3.964, 0.439, 19.236], [8.055, 0.855, 23.462], [5.44, 9.635, 19.369], [4.091, 2.604, 23.073], [6.095, 1.129, 14.116], [2.84, 6.101, 21.482], [9.032, 8.172, 15.389], [1.428, 4.352, 21.966], [2.846, 9.615, 21.483], [5.672, 1.852, 17.124], [5.572, 9.607, 21.692], [7.868, 5.378, 18.93], [3.474, 0.388, 14.42], [2.797, 4.356, 23.439], [9.349, 2.6, 23.083], [0.312, 6.101, 21.683], [7.308, 6.086, 16.968], [8.052, 7.855, 23.456], [6.682, 4.355, 21.982], [-0.006, 4.351, 23.501], [8.58, 10.262, 14.192], [2.844, 2.602, 21.482], [10.0, 5.826, 16.215], [2.798, 7.856, 23.434], [6.971, 9.721, 17.969], [7.358, 1.636, 18.177], [1.472, 6.492, 17.713], [9.346, 6.1, 23.082], [8.384, 1.021, 16.544], [8.051, 4.354, 23.456], [8.101, 9.612, 21.501], [0.07, 9.645, 14.189], [-0.002, 0.852, 23.503], [6.851, 8.062, 19.87], [6.686, 0.856, 21.986], [9.157, 0.789, 19.125], [5.571, 2.605, 21.692], [6.681, 7.856, 21.983], [0.389, 2.49, 17.712], [5.733, 2.437, 15.394], [1.353, 7.932, 19.947], [8.13, 6.047, 13.77], [9.427, 9.249, 17.512], [2.491, 5.296, 14.462], [6.008, 4.997, 16.046], [4.02, 3.185, 19.079], [9.793, 3.24, 15.44], [4.029, 8.4, 18.778], [7.603, 0.816, 13.122], [5.592, 6.057, 14.503], [2.252, 7.019, 12.662], [0.344, 0.485, 15.613], [1.206, 8.199, 15.043], [8.451, 6.39, 15.505], [2.067, 2.693, 13.802], [3.71, 7.063, 16.524], [4.658, 4.904, 17.186]]}, "run_times": ["melt and quench of 2 cells with the learned potential PET-MAD, 64 runs (162 atoms): 2,363 to 5,085 s each on 4 vCPUs (AMD EPYC, Intel Xeon).", "r²SCAN relaxation, 128 runs (162 atoms): 105 to 721 s each on 16 vCPUs (AMD EPYC, Intel Xeon).", "HSE06 single point, 4 runs (162 atoms): 420 to 1,134 s each on 16 vCPUs (AMD EPYC, Intel Xeon)."]}